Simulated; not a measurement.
{"property": "core-level binding energies and their shifts (XPS)", "surface": "bare amorphous InGaZnO₄", "species": "SiH4 (silane), after a reaction on the surface. It is split into SiH3 (bonded to the surface's O) and H (bonded to the surface's Ga). Within the adsorbate 1 Si–H bond opened. Within the slab 1 Ga–O bond opened.", "structure_from": "r²SCAN+rVV10 in our DFT code relaxed it, after a search with a learned potential. That search was for the whole adsorbate and met this product on the way, so other products may lie lower, and the barrier to it wasn't calculated. In that functional it lies at -2.08 eV from the clean slab and the free adsorbate.", "series": ["Core levels of the products of the adsorption of the hydrides of Si, P, S and Cl on bare amorphous InGaZnO₄, changing the element", "Core levels of the products of the adsorption of the chlorosilanes on bare amorphous InGaZnO₄, changing the number of Cl", "Core levels of the products of the adsorption of the methylsilanes on bare amorphous InGaZnO₄, changing the number of methyl groups", "Core levels of the products of the adsorption of the dimethylaminosilanes on bare amorphous InGaZnO₄, changing the number of amino groups", "Core levels of the products of the adsorption of the compounds SiX4 on bare amorphous InGaZnO₄, changing the ligands", "Core levels of the products of the adsorption of the compounds MH4 on bare amorphous InGaZnO₄, changing the central atom M"], "slab": "The slab was cut from a glass that the learned potential PET-MAD-S 1.6 quenched from the melt, and that r²SCAN+rVV10 relaxed to zero stress. Its lower part is held, and carries three split water molecules. That potential placed the water, and annealed the slab, and r²SCAN+rVV10 then chose among several forms. Here its cell has 51 O, 12 Zn, 12 In, 12 Ga, 10 H and Si in all, on 1.16 nm², which makes 0.86 of the added species per nm². This is one patch of 1.2 nm² of one glass, whose sites differ from each other and from other patches'.", "definition": "A binding energy is the energy that takes one electron out of that atom's core shell, with the other electrons relaxed and the nuclei held, as in the main line of an X-ray photoelectron spectrum (XPS). It counts from the clean face's vacuum level, with the substrate's own lines held where they are on the clean face, as spectra are aligned in practice. A measured spectrum counts from the sample's Fermi level, and so lies several eV lower, so it's the distances between the lines here, the substrate's included, that compare with one. A shift is this line less the other, so that a positive one is a higher binding energy. Its initial-state part is the change in the depth of the shell's Kohn–Sham level without a hole, and its final-state part is the rest, which is negative where the hole is better screened. Satellites, multiplets and vibrations are left out.", "method": "Plane-wave PAW DFT in VASP 6.6.1, in r²SCAN, HSE06 and PBEsol, all on that one structure, with a cutoff of 450 eV, real-space projectors, Gaussian smearing of 0.05 eV, the Γ point, and the Coulomb kernel cut off across the vacuum. The PAW files are O, Zn, In_d, Ga_d, H and Si_GW. Each energy is the difference of two self-consistent total energies, with and without the hole (ΔSCF). The hole is spherical and has no spin, and the rest of the core is frozen. The runs have no spin. The electron leaves the slab. Our own classical correction turns the thin slab, with a hole in every cell, into a thick solid with one hole. It treats the hole as a charge in a layered dielectric (after Komsa and Pasquarello, Phys. Rev. Lett. 110, 095505, 2013), whose permittivity is the slab's own answer to a field in r²SCAN. With a hole the bands' fillings are held, with few or no empty bands, so VASP's warnings of too few bands and of their order are expected. The energy is minimised until a step gains under 3 meV, or for at most 16 steps (twice, if those still gain over 30), in PBEsol from the ground state's orbitals, and then in each other functional from the last one's. That aims at the state which grows out of the ground state, though where the hole pulls an empty level down, electrons can drift into it. Charges are Bader's, from critic2, and count the hole's own. They're only a rough guide to a shift, since a hole makes its atom's basin swell, and the border between two atoms of one element moves easily. So a species' gain of Bader electrons overstates what the hole draws from the slab, most of all where its atom is bonded to the surface. A bond here is a distance within about 0.4 Å of the sum of two covalent radii. For H that is 0.3 Å, so a line's fragment may be named without an H that bridges to the surface.", "scale": "The calculation gives only differences, so each functional is made to match one measured line of each element, which no shift depends on: Si 2p3/2 at 107.1 eV in SiH4 gas (our estimate from the 107.3 eV that Ozaki et al., 2016 give for Si 2p, which we take for the doublet's centre); O 1s at 539.9 eV in H2O gas (as given by Ozaki et al., 2016); Ga 2p3/2 at 1116.4 eV from the Fermi level in gallium (as given by the X-Ray Data Booklet), with HSE06 made to match r²SCAN on GaMe3 gas instead; In 3d5/2 at 443.9 eV from the Fermi level in indium (as given by the X-Ray Data Booklet), with HSE06 made to match r²SCAN on InMe3 gas instead; Zn 2p3/2 at 1021.8 eV from the Fermi level in zinc (as given by the X-Ray Data Booklet), with HSE06 made to match r²SCAN on ZnMe2 gas instead. ", "known_errors": "Our lab check was on OH, water and small molecules on oxides, half of them on TiO₂. r²SCAN missed 14 measured shifts between two lines of one element in one sample by 0.30 eV on average, or 11% of their mean size (HSE06 by 0.31 eV and PBEsol by 0.29 eV), and by 1.1 at most, and had the right sign in 14 of the 14 of 0.2 eV or more. It missed 4 distances between lines of unlike elements by 0.34 eV on average, or 0.16% (HSE06 by 0.26 eV and PBEsol by 0.53 eV), and by 0.5 at most. That met our own marks. It had no case like this one, with such a species on this sort of substrate, so these values' errors may be larger. The scale of Ga, In and Zn is set in a metallic crystal, and carries over to other materials less well. On such scales r²SCAN's binding energies of gases were off from measurements by -0.1 to +0.1 eV for Sn, -1.2 to -0.3 eV for Ti, -1.1 to -0.3 eV for Cr, +0.3 to +0.4 eV for Fe and +0.2 to +0.9 eV for Co (at most 0.3%), and no other element was tested. A distance between such a line and another element's has that error too, and shifts between like compounds should be surer. On the molecules by which we chose the PAW files, r²SCAN's shifts differed on average from those of all-electron PySCF, whose whole core relaxes, by 0.18 eV for Si (7%; 6 molecules; 0.11 eV in the final-state part alone), 0.03 eV for O (2%; 8 molecules; 0.05 eV in the final-state part alone), 0.04 eV for Ga (2%; 4 molecules; 0.29 eV in the final-state part alone), 0.04 eV for In (2%; 3 molecules; 0.08 eV in the final-state part alone) and 0.14 eV for Zn (6%; 3 molecules; 0.29 eV in the final-state part alone). In tests on a few insulators and semiconductors, a line moved by 0.03 eV on average and 0.16 at most with the holes twice as far apart, at the same coverage (21 holes, in PBEsol); by 0.03 eV on average and 0.10 at most with a thicker slab (9 holes, in PBEsol); by 0.01 eV on average and 0.08 at most with a finer k-mesh (15 holes, in PBEsol); by 0.03 eV on average and 0.13 at most with a cutoff of 600 eV and exact projectors (9 holes, in r²SCAN). Between our thin slabs of one compound, the distance of the substrate's own lines from each other varies by up to about 0.4 eV (0.7 in SrTiO₃). No shift of a surface species from a free molecule was checked against measurements, and such a one also has the error of the face's vacuum level. The lines are for this coverage, and include the field of the species in the other cells. In three PBEsol tests outside metals, a quarter of the coverage moved a line by 0.14 to 0.37 eV, or 14 to 27% of the species' change to the vacuum level. A line also depends on its structure: bonds 0.02 Å shorter moved one molecule's Hf 4f by 0.22 eV.", "substrate": {"about": "Its own lines are of a hole on one atom near the clean slab's middle, which is only 5 Å under its outermost atoms, moved by their initial-state shifts to the mean of that element's atoms there.", "binding_energy_eV": {"In 3d5/2": {"r²SCAN": 450.38, "HSE06": 450.5, "PBEsol": 450.19}, "Ga 2p3/2": {"r²SCAN": 1123.01, "HSE06": 1123.15, "PBEsol": 1122.76}, "Zn 2p3/2": {"r²SCAN": 1027.16, "HSE06": 1027.3, "PBEsol": 1027.0}, "O 1s": {"r²SCAN": 536.04, "HSE06": 536.05, "PBEsol": 536.09}}, "standard_deviation_of_those_atoms'_levels_in_r²SCAN_eV": {"In": 0.25, "Ga": 0.2, "Zn": 0.23, "O": 0.27}, "electronic_permittivity_in_the_slab's_middle_in_r²SCAN": 4.1, "change_of_the_vacuum_level_from_the_clean_face's_in_r²SCAN_eV": -0.04}, "lines": [{"line": "Si 2p3/2", "atom": "Si1", "which_is": "Si in SiH3, bonded to 3 H, and to O of the surface", "atoms_like_it_with_itself": 1, "bond_lengths_ang": {"H": [1.48, 1.48, 1.5], "surface O": [1.64]}, "height_over_the_clean_face's_outermost_heavy_atom_ang": 0.1, "binding_energy_eV": {"r²SCAN": 106.32, "HSE06": 106.37, "PBEsol": 106.2}, "shifts": [{"from": "free SiH4's Si bonded to 4 H", "eV": {"r²SCAN": -0.78, "HSE06": -0.73, "PBEsol": -0.9}, "initial-state_part_in_r²SCAN_eV": 0.54, "final-state_part_in_r²SCAN_eV": -1.32}], "in_r²SCAN": {"bader_charge_without_and_with_the_hole_e": [2.78, 2.15], "species'_gain_of_bader_electrons_with_the_hole": 0.3, "correction_for_the_hole's_images_already_included_eV": 2.83}}, {"line": "O 1s", "atom": "O2", "which_is": "surface O bonded to Ga, and to Si of the species", "atoms_like_it_with_itself": 1, "bond_lengths_ang": {"Ga": [1.79], "species Si": [1.64]}, "height_over_the_clean_face's_outermost_heavy_atom_ang": 0.2, "binding_energy_eV": {"r²SCAN": 536.42, "HSE06": 536.41, "PBEsol": 536.47}, "shifts": [{"from": "the substrate's own line", "eV": {"r²SCAN": 0.39, "HSE06": 0.37, "PBEsol": 0.38}, "initial-state_part_in_r²SCAN_eV": -0.66, "final-state_part_in_r²SCAN_eV": 1.05}], "in_r²SCAN": {"bader_charge_without_and_with_the_hole_e": [-1.46, -0.83], "correction_for_the_hole's_images_already_included_eV": 2.79}}, {"line": "Ga 2p3/2", "atom": "Ga3", "which_is": "surface Ga bonded to H and 3 O", "atoms_like_it_with_itself": 1, "bond_lengths_ang": {"H": [1.53], "O": [1.85, 1.87, 1.9]}, "height_over_the_clean_face's_outermost_heavy_atom_ang": -1.8, "binding_energy_eV": {"r²SCAN": 1123.03, "HSE06": 1123.09, "PBEsol": 1122.81}, "shifts": [{"from": "the substrate's own line", "eV": {"r²SCAN": 0.02, "HSE06": -0.06, "PBEsol": 0.05}, "initial-state_part_in_r²SCAN_eV": -0.12, "final-state_part_in_r²SCAN_eV": 0.14}], "in_r²SCAN": {"bader_charge_without_and_with_the_hole_e": [1.59, 1.97], "correction_for_the_hole's_images_already_included_eV": 2.54}}], "agreement_of_the_functionals": {"shifts_whose_sign_they_agree_on": 2, "shifts_whose_sign_they_disagree_on": 0, "other_shifts_within_0.1_eV_of_zero_in_one_or_more": 1, "their_mean_span": "0.10 eV, or 26% of the shifts' mean size"}, "clean_face's_top_atoms'_binding_energies_in_r²SCAN_eV": ["Ga bonded to 4 O, 2.5 Å deep: 1122.68", "Ga bonded to 4 O, 1.2 Å deep: 1123.17", "O bonded to Ga and In, 0.0 Å deep: 535.19", "O bonded to 2 Ga and Zn, 3.1 Å deep: 536.43", "O bonded to Zn and 2 Ga, 0.9 Å deep: 537.14", "O bonded to Ga, Zn and In, 2.0 Å deep: 536.06", "O bonded to Ga, Zn and In, 2.1 Å deep: 536.50", "O bonded to 3 Ga, 2.8 Å deep: 535.98", "O bonded to 3 Ga, 1.5 Å deep: 537.15", "O bonded to 2 Ga, 0.4 Å deep: 535.70"], "structure": {"about": "In Å, with z along the outward normal. The atoms with lines are numbered, and the rest of the species and the slab's nearest atoms follow.", "cell_ang": [[10.829, 0.0, 0.0], [0.318, 10.751, 0.0], [0.0, 0.0, 23.0]], "atoms": ["Si1 0.00 0.00 0.00", "O2 1.33 0.95 0.05", "Ga3 0.54 3.49 -1.92", "H -1.01 0.48 0.97", "H 0.34 -1.42 0.27", "H -0.58 0.08 -1.38", "H -0.15 3.47 -0.56", "Ga 2.45 1.03 -1.34", "O 1.36 5.07 -2.43", "O -0.42 2.94 -3.43", "O 1.88 2.28 -2.52", "Ga -1.38 -2.28 -2.63", "Ga 0.98 1.98 -4.30", "O -2.17 -2.26 -1.04", "O 2.87 -0.73 -1.87", "O -1.80 -1.01 -3.90", "O 0.44 -2.69 -2.59", "Zn -2.28 2.86 -3.16", "Zn 3.20 5.23 -2.16", "O 4.31 1.21 -1.04", "O 1.08 0.12 -4.31", "Ga 2.19 -2.28 -2.52", "In 0.59 6.37 -3.88"]}, "run_times": ["the ground state of a slab in VASP, in PBEsol and then r²SCAN and then HSE06, with its answer to a field (98 atoms): 2,062 s on 16 vCPUs (AMD EPYC).", "a core hole of a slab in VASP, in PBEsol and then r²SCAN and then HSE06, 3 runs (98 atoms): 984 to 1,178 s each on 16 vCPUs (AMD EPYC)."]}